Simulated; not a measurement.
{"formula": "CaHg3F8", "space_group": "Pm-3m", "property": "band gap", "method": {"name": "HSE06, without phonons or spin–orbit coupling, but for the values that name the coupling", "program": "dft", "known_error": "In our tests on 150 semiconductors to which it gave 1 to 4 eV, HSE06 missed the measured gap by 0.3 eV on average, and was up to about 1 eV too narrow in ionic ones."}, "notes": ["The change that spin–orbit coupling makes to the gap is from HSE06 made self-consistent with it.", "In our tests on 16 gaps under 4 eV, HSE06 with the coupling was 0.2 eV narrower than measured on average, and it can be 1 eV narrower in an ionic crystal."], "values": {"band_gap_eV": 3.71, "gap_type": "direct", "valence_top_at": "Γ", "conduction_bottom_at": "Γ", "least_direct_gap_eV": 3.71, "band_gap_with_spin_orbit_eV": 3.38, "least_direct_gap_with_spin_orbit_eV": 3.38}, "structure": {"cell": {"a": 5.524}, "sites": [["Ca", "1a", 0, 0, 0], ["Hg", "3c", 0, 0.5, 0.5], ["F", "8g", 0.2466, 0.2466, 0.2466]], "relaxed_in": "r²SCAN", "starting_structure": "a calculated one from the Alexandria database"}, "ground_state": {"method": "r²SCAN", "program": "dft", "energy_above_hull_meV_per_atom": 0, "band_gap_eV": 2.33, "band_gap_with_spin_orbit_eV": 2.0, "magnetic_order": "none"}, "run_times": {"this_property": ["HSE06 single point with band energies (12 atoms, 54 k-points, bands at 3 k-points): 24 s on 16 vCPUs (Intel Xeon).", "HSE06 single point (12 atoms, 3×3×3 k-mesh): 10 s on 16 vCPUs (Intel Xeon).", "HSE06+SOC single point (12 atoms, 3×3×3 k-mesh): 37 s on 16 vCPUs (Intel Xeon).", "Together these used 19 vCPU-minutes."]}}